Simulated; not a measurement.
{"formula": "La2CoCu3", "space_group": "Pmm2", "property": "electric field gradients and quadrupole couplings", "method": {"name": "r²SCAN", "program": "dft", "known_error": "In our tests on 74 crystals, none a known magnet or with a U, 83 quadrupole couplings lay typically 10% from the measured ones, but small ones can be far off, and in four salts with nearly degenerate d orbitals Fe's Mössbauer splittings were mostly 1.6 to 3 times too large."}, "notes": ["The gradients are for atoms at rest. Vzz is the tensor's principal value of largest size. A coupling is the size of eQVzz/h, for the isotope's tabulated quadrupole moment Q (Stone, IAEA, INDC(NDS)-0833, 2021). A site's number counts its element's sites in the structure's order.", "The gradients are those of the magnetic state, whose order, uneven filling of the orbitals or slight distortion can give a site a gradient or an asymmetry that the structure's symmetry forbids. Where it makes a site's atoms differ, the largest is given. An NQR line leaves out the hyperfine field of that order, which would split it.", "The remaining notes are on the crystal's structure and ground state.", "r²SCAN puts the magnetic metals Cr, Fe and Co too low in energy beside many of their compounds, so one that has been made can seem unstable, most of all where that element is among its competing phases.", "r²SCAN can give a metal moments that are too large, or that the real one lacks, and can choose the wrong order."], "caution": "Some of these results are doubtful; see the notes after them.", "values": {"sites": {"La1": {"Vzz_1e21_V_per_m2": -1.68, "asymmetry": 0.13, "isotope": "139La", "quadrupole_coupling_size_MHz": 8.36, "highest_NQR_line_MHz": 1.79}, "La2": {"Vzz_1e21_V_per_m2": 2.52, "asymmetry": 0.17, "isotope": "139La", "quadrupole_coupling_size_MHz": 12.5, "highest_NQR_line_MHz": 2.68}, "Co": {"Vzz_1e21_V_per_m2": 2.82, "asymmetry": 0.86, "isotope": "59Co", "quadrupole_coupling_size_MHz": 28.6, "highest_NQR_line_MHz": 5.64}, "Cu1": {"Vzz_1e21_V_per_m2": 4.71, "asymmetry": 0.52, "Vzz_axis": "along a", "isotope": "63Cu", "quadrupole_coupling_size_MHz": 25.1, "highest_NQR_line_MHz": 13.1}, "Cu2": {"Vzz_1e21_V_per_m2": 5.56, "asymmetry": 0.83, "Vzz_axis": "along a", "isotope": "63Cu", "quadrupole_coupling_size_MHz": 29.6, "highest_NQR_line_MHz": 16.4}, "Cu3": {"Vzz_1e21_V_per_m2": 5.13, "asymmetry": 0.35, "Vzz_axis": "along a", "isotope": "63Cu", "quadrupole_coupling_size_MHz": 27.3, "highest_NQR_line_MHz": 13.9}}}, "structure": {"cell": {"a": 3.908, "b": 4.368, "c": 7.199}, "sites": [["La", "1a", 0, 0, 0], ["La", "1b", 0, 0.5, 0.4825], ["Co", "1c", 0.5, 0, 0.3167], ["Cu", "1c", 0.5, 0, 0.6545], ["Cu", "1d", 0.5, 0.5, 0.1589], ["Cu", "1d", 0.5, 0.5, 0.8186]], "relaxed_in": "r²SCAN", "starting_structure": "a calculated one from the Alexandria database"}, "ground_state": {"method": "r²SCAN", "program": "dft", "energy_above_hull_meV_per_atom": 76, "magnetic_order": "antiferromagnetic"}, "notes_on_the_results": {"notes": ["By Löwdin's projections, Cu1's d orbitals hold 9.73 electrons, and dxy + dx²−y² − (dxz + dyz)/2 − dz² is −0.02, with z along the axis of Vzz; Cu2's d orbitals hold 9.71 electrons, and dxy + dx²−y² − (dxz + dyz)/2 − dz² is −0.02, with z along the axis of Vzz; Cu3's d orbitals hold 9.75 electrons, and dxy + dx²−y² − (dxz + dyz)/2 − dz² is 0.00, with z along the axis of Vzz. These counts move charge from anions to cations, so they compare only between sites with like neighbours, and to about 0.03 electron. A positive imbalance makes Vzz more positive, but uneven p orbitals, which aren't counted, often outweigh it.", "At La1, La2 and Co, a coarser mesh of k-points may change the gradient by up to a quarter, or by 0.04 × 10²¹ V/m² where it is small.", "Where the asymmetry is near 1, Vzz's sign and axis say little."]}, "run_times": {"this_property": ["r²SCAN single point with electric field gradients, 2 runs (12 atoms, spin-polarised): 47 s (396 k-points) and 96 s (792 k-points) on 16 vCPUs (AMD EPYC).", "r²SCAN single point (12 atoms, 360 k-points, spin-polarised): 79 s on 16 vCPUs (AMD EPYC).", "Together these used 59 vCPU-minutes."]}}